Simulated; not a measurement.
{"formula": "YBiO2Se", "space_group": "P2_1/m", "property": "band gap under pressure", "method": {"name": "r²SCAN, from cells of slightly less and more volume with the shape and atoms relaxed, at 0 K", "program": "dft", "known_error": "In our tests of r²SCAN on nine mostly stiff crystals without moments, the gap's dE/d ln V was on average 1.0 eV from the measured one and its dE/dP 7 meV per GPa, though a soft crystal's error per GPa can be many times that."}, "notes": ["The slopes leave out spin–orbit coupling, which can change them.", "The remaining notes are on the crystal's structure and ground state.", "Without spin–orbit coupling, the gap in r²SCAN of a compound of Pb, Bi or Po can be far wider than the real one, as it is in PbTe and Bi₂Te₃.", "With spin–orbit coupling a gap in r²SCAN is usually too narrow, so it needn't be nearer the real one than the gap without."], "caution": "Some of these results are doubtful; see the notes after them.", "values": {"gap_slope_with_pressure_meV_per_GPa": null, "gap_slope_with_log_volume_eV": null, "least_direct_gap_slope_with_log_volume_eV": -0.28, "hydrostatic_bulk_modulus_GPa": 86.3}, "structure": {"cell": {"a": 6.527, "b": 3.996, "c": 7.701, "beta": 105.68}, "sites": [["Y", "2e", 0.184, 0.25, 0.4258], ["Bi", "2e", 0.1883, 0.25, 0.9098], ["O", "2e", 0.9809, 0.25, 0.6267], ["O", "2e", 0.9965, 0.25, 0.1214], ["Se", "2e", 0.5572, 0.25, 0.2901]], "relaxed_in": "r²SCAN", "starting_structure": "a calculated one from the Alexandria database"}, "ground_state": {"method": "r²SCAN", "program": "dft", "energy_above_hull_meV_per_atom": 82, "band_gap_eV": 2.44, "band_gap_with_spin_orbit_eV": 2.04, "magnetic_order": "none"}, "notes_on_the_results": {"notes": ["With 2% less and more volume (steps of 0.02 in ln V), and the shape and atoms relaxed, the pressure changes by +1.81 and −1.64 GPa, which is a bulk modulus of 86.3 GPa. Each 1% of volume changes a by 0.41%, b by 0.29% and c by 0.25%, and the angles too.", "The r²SCAN gap changes by −26 meV when squeezed and by +17 meV when stretched. Those make no single slope. The squeezed side alone gives a dE/d ln V of 1.30 eV and the stretched side 0.85, and neither counts as a result.", "The least direct gap changes by +2 meV when squeezed and by −9 meV when stretched, so its dE/d ln V is −0.28 eV and its dE/dP is 3.2 meV per GPa. The two sides differ, so that slope is rough.", "A slope of under 1 eV in the volume is within the method's error, so even its sign is unsure."]}, "run_times": {"this_property": ["r²SCAN relaxation in a fixed cell, 7 runs (10 atoms, 200 k-points): from 10 s (1 step) to 34 s (5 steps) on 16 vCPUs (Intel Xeon), summing to 2.8 min.", "r²SCAN single point with band energies, 3 runs (10 atoms, 50 k-points): from 10 s to 27 s (both of those: bands at 58 k-points) on 4 vCPUs, summing to 64 s.", "Together these used 49 vCPU-minutes."]}}